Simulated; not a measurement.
{"series": "O K edges: added H atoms in amorphous In–Zn oxide (In:Zn = 1:5)", "what_changes": "the site", "about": "These values are gathered from the members' own records, and the series may have further members that aren't given here. A pair of members is compared in the methods that have both. The methods disagree on it if two put it in opposite orders, each by more than any stated margin, and it's otherwise too close to tell if one is within that margin. Signs are counted likewise. A percentage is null where the mean size is within the margin. Agreement between methods doesn't show that they're right.", "quantities": [{"quantity": "the edge of a hydroxyl's O at charge +1, in eV", "methods_and_checks": ["Plane-wave PAW DFT in VASP 6.6.1, with the potentials In_d, Ga_d_GW, Zn, O and H, at 450 eV, in a periodic amorphous cell of about 72 metal atoms, made self-consistent at the one k-point (¼, ¼, ¼). Each run begins with a rough one in PBEsol, which in a charged cell gives a BRMIX warning, as it starts from neutral atoms. Every run is a single point at a structure that r²SCAN relaxed in our DFT code, in a cell that a learned potential had quenched. A defect's structure is a minimum from a search about one site. It needn't be the lowest there, nor its charge the stable one. The cell has one defect for about 100 O, and a uniform background cancels any charge. Its O are matched to the perfect film's by the least movement, which also names any vacant site, and a distance from the defect is from the nearest of that site and its H. The O K edge is the absorption of X-rays by one O's 1s electron, in the dipole approximation, as the mean of three polarisations. The cell is made self-consistent, without spin, with a whole 1s electron or half of one taken from that O and from the cell, in the meta-GGA r²SCAN or LAK. With that density held, the empty levels are found at four special k-points. A line's energy is its level, plus the cost in total energy of the whole hole in the same functional, plus one constant for each method, which puts crystalline ZnO's highest peak at 537.6 eV, the median of seven published spectra, which span 1.1 eV. Lines are Gaussians, 1 eV wide at half height, and there are no vibrations or excitations of a second electron. Everything is for 528 to 548 eV. The edge is where the cross-section first reaches 0.25 Mb, the mean energy is weighted by it, and a peak is a maximum that stands out by 3% of the highest. An initial-state shift is the depth of r²SCAN's 1s level with no hole, less the mean in the perfect cell. For that, the levels of the half of the atoms that lie furthest from the defect are aligned with the perfect cell's. The O is the hydroxyl's, or at a vacancy the one within 4 Å whose level the vacancy changes most, up or down. It's compared with the O at the same site of the perfect film. A film's spectrum would be the mean over all its O. The initial-state shifts aren't corrected for the charged defect's periodic images or background. In, Ga and Zn count as bonded to O within 2.65, 2.35 and 2.5 Å, and to H within 2.45, 2.2 and 2.25, and H to O within 1.3. At three sites in r²SCAN with a whole hole, a 3×3×3 mesh in place of the four k-points changed the cross-section by 1% on average, and moved the edge and peaks by at most 0.1 eV, though a faint peak can come or go. No larger cell was tried, and no second code has repeated a spectrum. Six measured peaks of crystalline β-Ga₂O₃, In₂O₃ and Mg(OH)₂ were compared with our nearest ones. On the scale that we had fixed beforehand, from the highest peaks of ZnO and MgO, r²SCAN's with a whole hole were 1.0 eV off on average, or 30% of the peaks' spacing, which misses our bar of 15%. That matched different peaks of MgO, so after seeing the spectra we set the scale here on ZnO alone. On it the miss is 0.5 eV (15%) with a whole hole in either functional, which is no fresh test. Half a hole does as well on the oxides, but gives no separate first peak in the hydroxide. The heights weren't checked, and we found no measured spectrum of a film like these or of a defect."], "members": [{"member": "cell 1, site 129, O 117 (Zn3)", "r²SCAN, whole hole": 533.83, "r²SCAN, half a hole": 534.06, "LAK, whole hole": 533.8}, {"member": "cell 1, site 131, O 130 (Zn3)", "note": "Its form leaves a lasting rearrangement of the film. Its form lies over another that a wider search found at its site.", "r²SCAN, whole hole": 533.19, "r²SCAN, half a hole": 533.71, "LAK, whole hole": 533.04}, {"member": "cell 1, site 131, from a later search, O 130 (Zn2)", "note": "Its form leaves a lasting rearrangement of the film. Its form lies over another that a wider search found at its site.", "r²SCAN, whole hole": 533.56, "r²SCAN, half a hole": 533.65, "LAK, whole hole": 533.53}, {"member": "cell 1, site 141, O 110 (InZn2)", "note": "Its form leaves a lasting rearrangement of the film.", "r²SCAN, whole hole": 533.45, "r²SCAN, half a hole": 533.31, "LAK, whole hole": 533.46}, {"member": "cell 1, site 148, O 92 (Zn3)", "note": "Its form leaves a lasting rearrangement of the film. Its form lies over another that a wider search found at its site.", "r²SCAN, whole hole": 533.43, "r²SCAN, half a hole": 533.96, "LAK, whole hole": 533.41}, {"member": "cell 1, site 148, from a later search, O 92 (Zn3)", "note": "Its form leaves a lasting rearrangement of the film.", "r²SCAN, whole hole": 533.4, "r²SCAN, half a hole": 533.9, "LAK, whole hole": 533.38}, {"member": "cell 2, site 101, O 140 (Zn3)", "r²SCAN, whole hole": 533.68, "r²SCAN, half a hole": 534.09, "LAK, whole hole": 533.63}, {"member": "cell 2, site 143, O 93 (Zn3)", "note": "Its form leaves a lasting rearrangement of the film.", "r²SCAN, whole hole": 533.21, "r²SCAN, half a hole": 533.82, "LAK, whole hole": 532.99}, {"member": "cell 2, site 79, O 117 (Zn3)", "r²SCAN, whole hole": 533.72, "r²SCAN, half a hole": 533.67, "LAK, whole hole": 533.78}, {"member": "cell 2, site 94, O 94 (Zn3)", "note": "Its form leaves a lasting rearrangement of the film. Its form lies over another that a wider search found at its site.", "r²SCAN, whole hole": 533.33, "r²SCAN, half a hole": 533.78, "LAK, whole hole": 533.25}, {"member": "cell 3, site 128, O 100 (InZn2)", "note": "Its form leaves a lasting rearrangement of the film.", "r²SCAN, whole hole": 533.45, "r²SCAN, half a hole": 533.35, "LAK, whole hole": 533.52}, {"member": "cell 3, site 145, O 108 (Zn3)", "note": "Its form lies over another that a wider search found at its site.", "r²SCAN, whole hole": 532.13, "r²SCAN, half a hole": 532.66, "LAK, whole hole": 531.99}, {"member": "cell 3, site 78, O 129 (InZn2)", "note": "Its form lies over another that a wider search found at its site.", "r²SCAN, whole hole": 533.53, "r²SCAN, half a hole": 533.63, "LAK, whole hole": 533.58}, {"member": "cell 3, site 88, O 126 (Zn3)", "note": "Its form leaves a lasting rearrangement of the film. Its form lies over another that a wider search found at its site.", "r²SCAN, whole hole": 533.17, "r²SCAN, half a hole": 533.18, "LAK, whole hole": 533.14}, {"member": "cell 3, site 88, from a later search, O 126 (Zn3)", "r²SCAN, whole hole": 533.4, "r²SCAN, half a hole": 533.32, "LAK, whole hole": 533.38}, {"member": "cell 4, site 113, O 129 (Zn3)", "r²SCAN, whole hole": 533.71, "r²SCAN, half a hole": 533.69, "LAK, whole hole": 533.69}, {"member": "cell 4, site 115, O 114 (InZn2)", "note": "Its form leaves a lasting rearrangement of the film.", "r²SCAN, whole hole": 533.62, "r²SCAN, half a hole": 533.47, "LAK, whole hole": 533.68}, {"member": "cell 4, site 76, O 78 (InZn2)", "r²SCAN, whole hole": 533.1, "r²SCAN, half a hole": 532.88, "LAK, whole hole": 533.15}, {"member": "cell 4, site 79, O 110 (Zn3)", "r²SCAN, whole hole": 533.96, "r²SCAN, half a hole": 534.28, "LAK, whole hole": 534.0}, {"member": "cell 5, site 104, O 135 (Zn3)", "r²SCAN, whole hole": 533.6, "r²SCAN, half a hole": 533.68, "LAK, whole hole": 533.66}, {"member": "cell 5, site 147, O 147 (In2Zn)", "r²SCAN, whole hole": 533.0, "r²SCAN, half a hole": 532.8, "LAK, whole hole": 533.09}, {"member": "cell 5, site 81, O 81 (Zn3)", "note": "Its form leaves a lasting rearrangement of the film. Its form lies over another that a wider search found at its site.", "r²SCAN, whole hole": 533.67, "r²SCAN, half a hole": 533.61, "LAK, whole hole": 533.74}, {"member": "cell 5, site 98, O 125 (Zn3)", "r²SCAN, whole hole": 533.19, "r²SCAN, half a hole": 533.26, "LAK, whole hole": 533.19}, {"member": "cell 6, site 103, O 83 (Zn3)", "note": "Its form leaves a lasting rearrangement of the film.", "r²SCAN, whole hole": 533.24, "r²SCAN, half a hole": 533.19, "LAK, whole hole": 533.3}, {"member": "cell 6, site 120, O 87 (Zn3)", "r²SCAN, whole hole": 533.3, "r²SCAN, half a hole": 533.21, "LAK, whole hole": 533.33}, {"member": "cell 6, site 72, O 138 (InZn2)", "r²SCAN, whole hole": 533.13, "r²SCAN, half a hole": 533.08, "LAK, whole hole": 533.2}, {"member": "cell 6, site 99, O 131 (Zn3)", "r²SCAN, whole hole": 533.38, "r²SCAN, half a hole": 533.49, "LAK, whole hole": 533.4}], "agreement": {"margin": 0.1, "all methods": {"on_each_member's_sign": {"agree": 27, "disagree": 0}, "on_each_pair's_order": {"agree": 201, "disagree": 56, "too_close_to_tell": 94}}, "r²SCAN, half a hole against r²SCAN, whole hole": {"on_each_member's_sign": {"agree": 27, "disagree": 0}, "on_each_pair's_order": {"agree": 220, "disagree": 37, "too_close_to_tell": 94}, "mean_difference": 0.124, "mean_absolute_difference_as_percent_of_the_mean_size": 0.0, "mean_absolute_difference_in_changes_between_members_as_percent_of_their_mean_size": 82.0}, "LAK, whole hole against r²SCAN, whole hole": {"on_each_member's_sign": {"agree": 27, "disagree": 0}, "on_each_pair's_order": {"agree": 265, "disagree": 1, "too_close_to_tell": 85}, "mean_difference": -0.00259, "mean_absolute_difference_as_percent_of_the_mean_size": 0.0, "mean_absolute_difference_in_changes_between_members_as_percent_of_their_mean_size": 22.6}}}, {"quantity": "the mean energy of a hydroxyl's O at charge +1, in eV", "methods_and_checks": ["Plane-wave PAW DFT in VASP 6.6.1, with the potentials In_d, Ga_d_GW, Zn, O and H, at 450 eV, in a periodic amorphous cell of about 72 metal atoms, made self-consistent at the one k-point (¼, ¼, ¼). Each run begins with a rough one in PBEsol, which in a charged cell gives a BRMIX warning, as it starts from neutral atoms. Every run is a single point at a structure that r²SCAN relaxed in our DFT code, in a cell that a learned potential had quenched. A defect's structure is a minimum from a search about one site. It needn't be the lowest there, nor its charge the stable one. The cell has one defect for about 100 O, and a uniform background cancels any charge. Its O are matched to the perfect film's by the least movement, which also names any vacant site, and a distance from the defect is from the nearest of that site and its H. The O K edge is the absorption of X-rays by one O's 1s electron, in the dipole approximation, as the mean of three polarisations. The cell is made self-consistent, without spin, with a whole 1s electron or half of one taken from that O and from the cell, in the meta-GGA r²SCAN or LAK. With that density held, the empty levels are found at four special k-points. A line's energy is its level, plus the cost in total energy of the whole hole in the same functional, plus one constant for each method, which puts crystalline ZnO's highest peak at 537.6 eV, the median of seven published spectra, which span 1.1 eV. Lines are Gaussians, 1 eV wide at half height, and there are no vibrations or excitations of a second electron. Everything is for 528 to 548 eV. The edge is where the cross-section first reaches 0.25 Mb, the mean energy is weighted by it, and a peak is a maximum that stands out by 3% of the highest. An initial-state shift is the depth of r²SCAN's 1s level with no hole, less the mean in the perfect cell. For that, the levels of the half of the atoms that lie furthest from the defect are aligned with the perfect cell's. The O is the hydroxyl's, or at a vacancy the one within 4 Å whose level the vacancy changes most, up or down. It's compared with the O at the same site of the perfect film. A film's spectrum would be the mean over all its O. The initial-state shifts aren't corrected for the charged defect's periodic images or background. In, Ga and Zn count as bonded to O within 2.65, 2.35 and 2.5 Å, and to H within 2.45, 2.2 and 2.25, and H to O within 1.3. At three sites in r²SCAN with a whole hole, a 3×3×3 mesh in place of the four k-points changed the cross-section by 1% on average, and moved the edge and peaks by at most 0.1 eV, though a faint peak can come or go. No larger cell was tried, and no second code has repeated a spectrum. Six measured peaks of crystalline β-Ga₂O₃, In₂O₃ and Mg(OH)₂ were compared with our nearest ones. On the scale that we had fixed beforehand, from the highest peaks of ZnO and MgO, r²SCAN's with a whole hole were 1.0 eV off on average, or 30% of the peaks' spacing, which misses our bar of 15%. That matched different peaks of MgO, so after seeing the spectra we set the scale here on ZnO alone. On it the miss is 0.5 eV (15%) with a whole hole in either functional, which is no fresh test. Half a hole does as well on the oxides, but gives no separate first peak in the hydroxide. The heights weren't checked, and we found no measured spectrum of a film like these or of a defect."], "members": [{"member": "cell 1, site 129, O 117 (Zn3)", "r²SCAN, whole hole": 539.56, "r²SCAN, half a hole": 540.27, "LAK, whole hole": 539.52}, {"member": "cell 1, site 131, O 130 (Zn3)", "note": "Its form leaves a lasting rearrangement of the film. Its form lies over another that a wider search found at its site.", "r²SCAN, whole hole": 539.18, "r²SCAN, half a hole": 539.89, "LAK, whole hole": 539.1}, {"member": "cell 1, site 131, from a later search, O 130 (Zn2)", "note": "Its form leaves a lasting rearrangement of the film. Its form lies over another that a wider search found at its site.", "r²SCAN, whole hole": 539.38, "r²SCAN, half a hole": 540.04, "LAK, whole hole": 539.33}, {"member": "cell 1, site 141, O 110 (InZn2)", "note": "Its form leaves a lasting rearrangement of the film.", "r²SCAN, whole hole": 539.6, "r²SCAN, half a hole": 540.2, "LAK, whole hole": 539.58}, {"member": "cell 1, site 148, O 92 (Zn3)", "note": "Its form leaves a lasting rearrangement of the film. Its form lies over another that a wider search found at its site.", "r²SCAN, whole hole": 539.63, "r²SCAN, half a hole": 540.33, "LAK, whole hole": 539.61}, {"member": "cell 1, site 148, from a later search, O 92 (Zn3)", "note": "Its form leaves a lasting rearrangement of the film.", "r²SCAN, whole hole": 539.63, "r²SCAN, half a hole": 540.33, "LAK, whole hole": 539.61}, {"member": "cell 2, site 101, O 140 (Zn3)", "r²SCAN, whole hole": 539.16, "r²SCAN, half a hole": 539.83, "LAK, whole hole": 539.11}, {"member": "cell 2, site 143, O 93 (Zn3)", "note": "Its form leaves a lasting rearrangement of the film.", "r²SCAN, whole hole": 539.48, "r²SCAN, half a hole": 540.19, "LAK, whole hole": 539.38}, {"member": "cell 2, site 79, O 117 (Zn3)", "r²SCAN, whole hole": 539.81, "r²SCAN, half a hole": 540.44, "LAK, whole hole": 539.84}, {"member": "cell 2, site 94, O 94 (Zn3)", "note": "Its form leaves a lasting rearrangement of the film. Its form lies over another that a wider search found at its site.", "r²SCAN, whole hole": 539.59, "r²SCAN, half a hole": 540.35, "LAK, whole hole": 539.53}, {"member": "cell 3, site 128, O 100 (InZn2)", "note": "Its form leaves a lasting rearrangement of the film.", "r²SCAN, whole hole": 539.68, "r²SCAN, half a hole": 540.3, "LAK, whole hole": 539.69}, {"member": "cell 3, site 145, O 108 (Zn3)", "note": "Its form lies over another that a wider search found at its site.", "r²SCAN, whole hole": 539.46, "r²SCAN, half a hole": 540.19, "LAK, whole hole": 539.39}, {"member": "cell 3, site 78, O 129 (InZn2)", "note": "Its form lies over another that a wider search found at its site.", "r²SCAN, whole hole": 538.8, "r²SCAN, half a hole": 539.37, "LAK, whole hole": 538.76}, {"member": "cell 3, site 88, O 126 (Zn3)", "note": "Its form leaves a lasting rearrangement of the film. Its form lies over another that a wider search found at its site.", "r²SCAN, whole hole": 539.57, "r²SCAN, half a hole": 540.11, "LAK, whole hole": 539.55}, {"member": "cell 3, site 88, from a later search, O 126 (Zn3)", "r²SCAN, whole hole": 539.59, "r²SCAN, half a hole": 540.15, "LAK, whole hole": 539.56}, {"member": "cell 4, site 113, O 129 (Zn3)", "r²SCAN, whole hole": 539.85, "r²SCAN, half a hole": 540.49, "LAK, whole hole": 539.85}, {"member": "cell 4, site 115, O 114 (InZn2)", "note": "Its form leaves a lasting rearrangement of the film.", "r²SCAN, whole hole": 539.6, "r²SCAN, half a hole": 540.25, "LAK, whole hole": 539.59}, {"member": "cell 4, site 76, O 78 (InZn2)", "r²SCAN, whole hole": 539.81, "r²SCAN, half a hole": 540.3, "LAK, whole hole": 539.8}, {"member": "cell 4, site 79, O 110 (Zn3)", "r²SCAN, whole hole": 539.53, "r²SCAN, half a hole": 540.2, "LAK, whole hole": 539.53}, {"member": "cell 5, site 104, O 135 (Zn3)", "r²SCAN, whole hole": 539.29, "r²SCAN, half a hole": 539.91, "LAK, whole hole": 539.29}, {"member": "cell 5, site 147, O 147 (In2Zn)", "r²SCAN, whole hole": 539.52, "r²SCAN, half a hole": 540.08, "LAK, whole hole": 539.56}, {"member": "cell 5, site 81, O 81 (Zn3)", "note": "Its form leaves a lasting rearrangement of the film. Its form lies over another that a wider search found at its site.", "r²SCAN, whole hole": 540.04, "r²SCAN, half a hole": 540.61, "LAK, whole hole": 540.05}, {"member": "cell 5, site 98, O 125 (Zn3)", "r²SCAN, whole hole": 539.5, "r²SCAN, half a hole": 540.1, "LAK, whole hole": 539.49}, {"member": "cell 6, site 103, O 83 (Zn3)", "note": "Its form leaves a lasting rearrangement of the film.", "r²SCAN, whole hole": 539.48, "r²SCAN, half a hole": 540.1, "LAK, whole hole": 539.47}, {"member": "cell 6, site 120, O 87 (Zn3)", "r²SCAN, whole hole": 539.43, "r²SCAN, half a hole": 539.98, "LAK, whole hole": 539.42}, {"member": "cell 6, site 72, O 138 (InZn2)", "r²SCAN, whole hole": 539.48, "r²SCAN, half a hole": 540.08, "LAK, whole hole": 539.5}, {"member": "cell 6, site 99, O 131 (Zn3)", "r²SCAN, whole hole": 539.1, "r²SCAN, half a hole": 539.76, "LAK, whole hole": 539.06}], "agreement": {"margin": 0.1, "all methods": {"on_each_member's_sign": {"agree": 27, "disagree": 0}, "on_each_pair's_order": {"agree": 213, "disagree": 4, "too_close_to_tell": 134}}, "r²SCAN, half a hole against r²SCAN, whole hole": {"on_each_member's_sign": {"agree": 27, "disagree": 0}, "on_each_pair's_order": {"agree": 222, "disagree": 0, "too_close_to_tell": 129}, "mean_difference": 0.633, "mean_absolute_difference_as_percent_of_the_mean_size": 0.1, "mean_absolute_difference_in_changes_between_members_as_percent_of_their_mean_size": 28.3}, "LAK, whole hole against r²SCAN, whole hole": {"on_each_member's_sign": {"agree": 27, "disagree": 0}, "on_each_pair's_order": {"agree": 239, "disagree": 0, "too_close_to_tell": 112}, "mean_difference": -0.0215, "mean_absolute_difference_as_percent_of_the_mean_size": 0.0, "mean_absolute_difference_in_changes_between_members_as_percent_of_their_mean_size": 13.7}}}, {"quantity": "the change from the perfect film in the edge of a hydroxyl's O at charge +1, in eV", "methods_and_checks": ["Plane-wave PAW DFT in VASP 6.6.1, with the potentials In_d, Ga_d_GW, Zn, O and H, at 450 eV, in a periodic amorphous cell of about 72 metal atoms, made self-consistent at the one k-point (¼, ¼, ¼). Each run begins with a rough one in PBEsol, which in a charged cell gives a BRMIX warning, as it starts from neutral atoms. Every run is a single point at a structure that r²SCAN relaxed in our DFT code, in a cell that a learned potential had quenched. A defect's structure is a minimum from a search about one site. It needn't be the lowest there, nor its charge the stable one. The cell has one defect for about 100 O, and a uniform background cancels any charge. Its O are matched to the perfect film's by the least movement, which also names any vacant site, and a distance from the defect is from the nearest of that site and its H. The O K edge is the absorption of X-rays by one O's 1s electron, in the dipole approximation, as the mean of three polarisations. The cell is made self-consistent, without spin, with a whole 1s electron or half of one taken from that O and from the cell, in the meta-GGA r²SCAN or LAK. With that density held, the empty levels are found at four special k-points. A line's energy is its level, plus the cost in total energy of the whole hole in the same functional, plus one constant for each method, which puts crystalline ZnO's highest peak at 537.6 eV, the median of seven published spectra, which span 1.1 eV. Lines are Gaussians, 1 eV wide at half height, and there are no vibrations or excitations of a second electron. Everything is for 528 to 548 eV. The edge is where the cross-section first reaches 0.25 Mb, the mean energy is weighted by it, and a peak is a maximum that stands out by 3% of the highest. An initial-state shift is the depth of r²SCAN's 1s level with no hole, less the mean in the perfect cell. For that, the levels of the half of the atoms that lie furthest from the defect are aligned with the perfect cell's. The O is the hydroxyl's, or at a vacancy the one within 4 Å whose level the vacancy changes most, up or down. It's compared with the O at the same site of the perfect film. A film's spectrum would be the mean over all its O. The initial-state shifts aren't corrected for the charged defect's periodic images or background. In, Ga and Zn count as bonded to O within 2.65, 2.35 and 2.5 Å, and to H within 2.45, 2.2 and 2.25, and H to O within 1.3. At three sites in r²SCAN with a whole hole, a 3×3×3 mesh in place of the four k-points changed the cross-section by 1% on average, and moved the edge and peaks by at most 0.1 eV, though a faint peak can come or go. No larger cell was tried, and no second code has repeated a spectrum. Six measured peaks of crystalline β-Ga₂O₃, In₂O₃ and Mg(OH)₂ were compared with our nearest ones. On the scale that we had fixed beforehand, from the highest peaks of ZnO and MgO, r²SCAN's with a whole hole were 1.0 eV off on average, or 30% of the peaks' spacing, which misses our bar of 15%. That matched different peaks of MgO, so after seeing the spectra we set the scale here on ZnO alone. On it the miss is 0.5 eV (15%) with a whole hole in either functional, which is no fresh test. Half a hole does as well on the oxides, but gives no separate first peak in the hydroxide. The heights weren't checked, and we found no measured spectrum of a film like these or of a defect."], "members": [{"member": "cell 1, site 129, O 117 (Zn3)", "r²SCAN, whole hole": 2.21, "r²SCAN, half a hole": 2.6, "LAK, whole hole": 2.28}, {"member": "cell 1, site 131, O 130 (Zn3)", "note": "Its form leaves a lasting rearrangement of the film. Its form lies over another that a wider search found at its site.", "r²SCAN, whole hole": 1.1, "r²SCAN, half a hole": 1.6, "LAK, whole hole": 1.08}, {"member": "cell 1, site 131, from a later search, O 130 (Zn2)", "note": "Its form leaves a lasting rearrangement of the film. Its form lies over another that a wider search found at its site.", "r²SCAN, whole hole": 1.47, "r²SCAN, half a hole": 1.53, "LAK, whole hole": 1.57}, {"member": "cell 1, site 141, O 110 (InZn2)", "note": "Its form leaves a lasting rearrangement of the film.", "r²SCAN, whole hole": 1.6, "r²SCAN, half a hole": 1.74, "LAK, whole hole": 1.69}, {"member": "cell 1, site 148, O 92 (Zn3)", "note": "Its form leaves a lasting rearrangement of the film. Its form lies over another that a wider search found at its site.", "r²SCAN, whole hole": 1.28, "r²SCAN, half a hole": 1.74, "LAK, whole hole": 1.26}, {"member": "cell 1, site 148, from a later search, O 92 (Zn3)", "note": "Its form leaves a lasting rearrangement of the film.", "r²SCAN, whole hole": 1.25, "r²SCAN, half a hole": 1.67, "LAK, whole hole": 1.23}, {"member": "cell 2, site 101, O 140 (Zn3)", "r²SCAN, whole hole": 1.73, "r²SCAN, half a hole": 2.21, "LAK, whole hole": 1.82}, {"member": "cell 2, site 143, O 93 (Zn3)", "note": "Its form leaves a lasting rearrangement of the film.", "r²SCAN, whole hole": 1.11, "r²SCAN, half a hole": 1.84, "LAK, whole hole": 0.95}, {"member": "cell 2, site 79, O 117 (Zn3)", "r²SCAN, whole hole": 1.93, "r²SCAN, half a hole": 2.1, "LAK, whole hole": 2.07}, {"member": "cell 2, site 94, O 94 (Zn3)", "note": "Its form leaves a lasting rearrangement of the film. Its form lies over another that a wider search found at its site.", "r²SCAN, whole hole": 1.54, "r²SCAN, half a hole": 2.25, "LAK, whole hole": 1.53}, {"member": "cell 3, site 128, O 100 (InZn2)", "note": "Its form leaves a lasting rearrangement of the film.", "r²SCAN, whole hole": 1.96, "r²SCAN, half a hole": 2.13, "LAK, whole hole": 2.1}, {"member": "cell 3, site 145, O 108 (Zn3)", "note": "Its form lies over another that a wider search found at its site.", "r²SCAN, whole hole": 0.64, "r²SCAN, half a hole": 1.29, "LAK, whole hole": 0.63}, {"member": "cell 3, site 78, O 129 (InZn2)", "note": "Its form lies over another that a wider search found at its site.", "r²SCAN, whole hole": 1.84, "r²SCAN, half a hole": 2.1, "LAK, whole hole": 1.97}, {"member": "cell 3, site 88, O 126 (Zn3)", "note": "Its form leaves a lasting rearrangement of the film. Its form lies over another that a wider search found at its site.", "r²SCAN, whole hole": 1.41, "r²SCAN, half a hole": 1.59, "LAK, whole hole": 1.49}, {"member": "cell 3, site 88, from a later search, O 126 (Zn3)", "r²SCAN, whole hole": 1.64, "r²SCAN, half a hole": 1.73, "LAK, whole hole": 1.73}, {"member": "cell 4, site 113, O 129 (Zn3)", "r²SCAN, whole hole": 2.04, "r²SCAN, half a hole": 2.21, "LAK, whole hole": 2.13}, {"member": "cell 4, site 115, O 114 (InZn2)", "note": "Its form leaves a lasting rearrangement of the film.", "r²SCAN, whole hole": 2.07, "r²SCAN, half a hole": 2.16, "LAK, whole hole": 2.23}, {"member": "cell 4, site 76, O 78 (InZn2)", "r²SCAN, whole hole": 1.49, "r²SCAN, half a hole": 1.51, "LAK, whole hole": 1.61}, {"member": "cell 4, site 79, O 110 (Zn3)", "r²SCAN, whole hole": 1.94, "r²SCAN, half a hole": 2.32, "LAK, whole hole": 2.06}, {"member": "cell 5, site 104, O 135 (Zn3)", "r²SCAN, whole hole": 2.07, "r²SCAN, half a hole": 2.36, "LAK, whole hole": 2.19}, {"member": "cell 5, site 147, O 147 (In2Zn)", "r²SCAN, whole hole": 1.55, "r²SCAN, half a hole": 1.66, "LAK, whole hole": 1.67}, {"member": "cell 5, site 81, O 81 (Zn3)", "note": "Its form leaves a lasting rearrangement of the film. Its form lies over another that a wider search found at its site.", "r²SCAN, whole hole": 1.5, "r²SCAN, half a hole": 1.61, "LAK, whole hole": 1.59}, {"member": "cell 5, site 98, O 125 (Zn3)", "r²SCAN, whole hole": 1.21, "r²SCAN, half a hole": 1.37, "LAK, whole hole": 1.31}, {"member": "cell 6, site 103, O 83 (Zn3)", "note": "Its form leaves a lasting rearrangement of the film.", "r²SCAN, whole hole": 1.46, "r²SCAN, half a hole": 1.6, "LAK, whole hole": 1.58}, {"member": "cell 6, site 120, O 87 (Zn3)", "r²SCAN, whole hole": 1.37, "r²SCAN, half a hole": 1.43, "LAK, whole hole": 1.48}, {"member": "cell 6, site 72, O 138 (InZn2)", "r²SCAN, whole hole": 1.7, "r²SCAN, half a hole": 1.87, "LAK, whole hole": 1.84}, {"member": "cell 6, site 99, O 131 (Zn3)", "r²SCAN, whole hole": 1.85, "r²SCAN, half a hole": 2.16, "LAK, whole hole": 2.0}], "agreement": {"margin": 0.1, "all methods": {"on_each_member's_sign": {"agree": 27, "disagree": 0}, "on_each_pair's_order": {"agree": 227, "disagree": 32, "too_close_to_tell": 92}}, "r²SCAN, half a hole against r²SCAN, whole hole": {"on_each_member's_sign": {"agree": 27, "disagree": 0}, "on_each_pair's_order": {"agree": 234, "disagree": 26, "too_close_to_tell": 91}, "mean_difference": 0.275, "mean_absolute_difference_as_percent_of_the_mean_size": 17.3, "mean_absolute_difference_in_changes_between_members_as_percent_of_their_mean_size": 54.7}, "LAK, whole hole against r²SCAN, whole hole": {"on_each_member's_sign": {"agree": 27, "disagree": 0}, "on_each_pair's_order": {"agree": 292, "disagree": 0, "too_close_to_tell": 59}, "mean_difference": 0.0789, "mean_absolute_difference_as_percent_of_the_mean_size": 6.1, "mean_absolute_difference_in_changes_between_members_as_percent_of_their_mean_size": 17.8}}}, {"quantity": "the change from the perfect film in the mean energy of a hydroxyl's O at charge +1, in eV", "methods_and_checks": ["Plane-wave PAW DFT in VASP 6.6.1, with the potentials In_d, Ga_d_GW, Zn, O and H, at 450 eV, in a periodic amorphous cell of about 72 metal atoms, made self-consistent at the one k-point (¼, ¼, ¼). Each run begins with a rough one in PBEsol, which in a charged cell gives a BRMIX warning, as it starts from neutral atoms. Every run is a single point at a structure that r²SCAN relaxed in our DFT code, in a cell that a learned potential had quenched. A defect's structure is a minimum from a search about one site. It needn't be the lowest there, nor its charge the stable one. The cell has one defect for about 100 O, and a uniform background cancels any charge. Its O are matched to the perfect film's by the least movement, which also names any vacant site, and a distance from the defect is from the nearest of that site and its H. The O K edge is the absorption of X-rays by one O's 1s electron, in the dipole approximation, as the mean of three polarisations. The cell is made self-consistent, without spin, with a whole 1s electron or half of one taken from that O and from the cell, in the meta-GGA r²SCAN or LAK. With that density held, the empty levels are found at four special k-points. A line's energy is its level, plus the cost in total energy of the whole hole in the same functional, plus one constant for each method, which puts crystalline ZnO's highest peak at 537.6 eV, the median of seven published spectra, which span 1.1 eV. Lines are Gaussians, 1 eV wide at half height, and there are no vibrations or excitations of a second electron. Everything is for 528 to 548 eV. The edge is where the cross-section first reaches 0.25 Mb, the mean energy is weighted by it, and a peak is a maximum that stands out by 3% of the highest. An initial-state shift is the depth of r²SCAN's 1s level with no hole, less the mean in the perfect cell. For that, the levels of the half of the atoms that lie furthest from the defect are aligned with the perfect cell's. The O is the hydroxyl's, or at a vacancy the one within 4 Å whose level the vacancy changes most, up or down. It's compared with the O at the same site of the perfect film. A film's spectrum would be the mean over all its O. The initial-state shifts aren't corrected for the charged defect's periodic images or background. In, Ga and Zn count as bonded to O within 2.65, 2.35 and 2.5 Å, and to H within 2.45, 2.2 and 2.25, and H to O within 1.3. At three sites in r²SCAN with a whole hole, a 3×3×3 mesh in place of the four k-points changed the cross-section by 1% on average, and moved the edge and peaks by at most 0.1 eV, though a faint peak can come or go. No larger cell was tried, and no second code has repeated a spectrum. Six measured peaks of crystalline β-Ga₂O₃, In₂O₃ and Mg(OH)₂ were compared with our nearest ones. On the scale that we had fixed beforehand, from the highest peaks of ZnO and MgO, r²SCAN's with a whole hole were 1.0 eV off on average, or 30% of the peaks' spacing, which misses our bar of 15%. That matched different peaks of MgO, so after seeing the spectra we set the scale here on ZnO alone. On it the miss is 0.5 eV (15%) with a whole hole in either functional, which is no fresh test. Half a hole does as well on the oxides, but gives no separate first peak in the hydroxide. The heights weren't checked, and we found no measured spectrum of a film like these or of a defect."], "members": [{"member": "cell 1, site 129, O 117 (Zn3)", "r²SCAN, whole hole": 1.0, "r²SCAN, half a hole": 1.58, "LAK, whole hole": 1.04}, {"member": "cell 1, site 131, O 130 (Zn3)", "note": "Its form leaves a lasting rearrangement of the film. Its form lies over another that a wider search found at its site.", "r²SCAN, whole hole": 0.77, "r²SCAN, half a hole": 1.26, "LAK, whole hole": 0.78}, {"member": "cell 1, site 131, from a later search, O 130 (Zn2)", "note": "Its form leaves a lasting rearrangement of the film. Its form lies over another that a wider search found at its site.", "r²SCAN, whole hole": 0.96, "r²SCAN, half a hole": 1.42, "LAK, whole hole": 1.01}, {"member": "cell 1, site 141, O 110 (InZn2)", "note": "Its form leaves a lasting rearrangement of the film.", "r²SCAN, whole hole": 1.12, "r²SCAN, half a hole": 1.58, "LAK, whole hole": 1.15}, {"member": "cell 1, site 148, O 92 (Zn3)", "note": "Its form leaves a lasting rearrangement of the film. Its form lies over another that a wider search found at its site.", "r²SCAN, whole hole": 1.27, "r²SCAN, half a hole": 1.75, "LAK, whole hole": 1.28}, {"member": "cell 1, site 148, from a later search, O 92 (Zn3)", "note": "Its form leaves a lasting rearrangement of the film.", "r²SCAN, whole hole": 1.27, "r²SCAN, half a hole": 1.75, "LAK, whole hole": 1.27}, {"member": "cell 2, site 101, O 140 (Zn3)", "r²SCAN, whole hole": 0.67, "r²SCAN, half a hole": 1.13, "LAK, whole hole": 0.7}, {"member": "cell 2, site 143, O 93 (Zn3)", "note": "Its form leaves a lasting rearrangement of the film.", "r²SCAN, whole hole": 1.11, "r²SCAN, half a hole": 1.65, "LAK, whole hole": 1.07}, {"member": "cell 2, site 79, O 117 (Zn3)", "r²SCAN, whole hole": 1.34, "r²SCAN, half a hole": 1.79, "LAK, whole hole": 1.43}, {"member": "cell 2, site 94, O 94 (Zn3)", "note": "Its form leaves a lasting rearrangement of the film. Its form lies over another that a wider search found at its site.", "r²SCAN, whole hole": 1.04, "r²SCAN, half a hole": 1.56, "LAK, whole hole": 1.04}, {"member": "cell 3, site 128, O 100 (InZn2)", "note": "Its form leaves a lasting rearrangement of the film.", "r²SCAN, whole hole": 1.35, "r²SCAN, half a hole": 1.78, "LAK, whole hole": 1.42}, {"member": "cell 3, site 145, O 108 (Zn3)", "note": "Its form lies over another that a wider search found at its site.", "r²SCAN, whole hole": 0.78, "r²SCAN, half a hole": 1.42, "LAK, whole hole": 0.76}, {"member": "cell 3, site 78, O 129 (InZn2)", "note": "Its form lies over another that a wider search found at its site.", "r²SCAN, whole hole": 0.84, "r²SCAN, half a hole": 1.24, "LAK, whole hole": 0.85}, {"member": "cell 3, site 88, O 126 (Zn3)", "note": "Its form leaves a lasting rearrangement of the film. Its form lies over another that a wider search found at its site.", "r²SCAN, whole hole": 1.19, "r²SCAN, half a hole": 1.58, "LAK, whole hole": 1.26}, {"member": "cell 3, site 88, from a later search, O 126 (Zn3)", "r²SCAN, whole hole": 1.21, "r²SCAN, half a hole": 1.62, "LAK, whole hole": 1.28}, {"member": "cell 4, site 113, O 129 (Zn3)", "r²SCAN, whole hole": 1.43, "r²SCAN, half a hole": 1.89, "LAK, whole hole": 1.49}, {"member": "cell 4, site 115, O 114 (InZn2)", "note": "Its form leaves a lasting rearrangement of the film.", "r²SCAN, whole hole": 1.07, "r²SCAN, half a hole": 1.64, "LAK, whole hole": 1.08}, {"member": "cell 4, site 76, O 78 (InZn2)", "r²SCAN, whole hole": 1.24, "r²SCAN, half a hole": 1.56, "LAK, whole hole": 1.29}, {"member": "cell 4, site 79, O 110 (Zn3)", "r²SCAN, whole hole": 0.98, "r²SCAN, half a hole": 1.34, "LAK, whole hole": 1.04}, {"member": "cell 5, site 104, O 135 (Zn3)", "r²SCAN, whole hole": 0.73, "r²SCAN, half a hole": 1.19, "LAK, whole hole": 0.78}, {"member": "cell 5, site 147, O 147 (In2Zn)", "r²SCAN, whole hole": 1.35, "r²SCAN, half a hole": 1.73, "LAK, whole hole": 1.42}, {"member": "cell 5, site 81, O 81 (Zn3)", "note": "Its form leaves a lasting rearrangement of the film. Its form lies over another that a wider search found at its site.", "r²SCAN, whole hole": 1.14, "r²SCAN, half a hole": 1.55, "LAK, whole hole": 1.19}, {"member": "cell 5, site 98, O 125 (Zn3)", "r²SCAN, whole hole": 0.86, "r²SCAN, half a hole": 1.26, "LAK, whole hole": 0.92}, {"member": "cell 6, site 103, O 83 (Zn3)", "note": "Its form leaves a lasting rearrangement of the film.", "r²SCAN, whole hole": 0.85, "r²SCAN, half a hole": 1.29, "LAK, whole hole": 0.9}, {"member": "cell 6, site 120, O 87 (Zn3)", "r²SCAN, whole hole": 0.85, "r²SCAN, half a hole": 1.3, "LAK, whole hole": 0.89}, {"member": "cell 6, site 72, O 138 (InZn2)", "r²SCAN, whole hole": 1.09, "r²SCAN, half a hole": 1.47, "LAK, whole hole": 1.16}, {"member": "cell 6, site 99, O 131 (Zn3)", "r²SCAN, whole hole": 0.57, "r²SCAN, half a hole": 1.13, "LAK, whole hole": 0.63}], "agreement": {"margin": 0.1, "all methods": {"on_each_member's_sign": {"agree": 27, "disagree": 0}, "on_each_pair's_order": {"agree": 237, "disagree": 4, "too_close_to_tell": 110}}, "r²SCAN, half a hole against r²SCAN, whole hole": {"on_each_member's_sign": {"agree": 27, "disagree": 0}, "on_each_pair's_order": {"agree": 243, "disagree": 0, "too_close_to_tell": 108}, "mean_difference": 0.459, "mean_absolute_difference_as_percent_of_the_mean_size": 44.1, "mean_absolute_difference_in_changes_between_members_as_percent_of_their_mean_size": 30.7}, "LAK, whole hole against r²SCAN, whole hole": {"on_each_member's_sign": {"agree": 27, "disagree": 0}, "on_each_pair's_order": {"agree": 267, "disagree": 0, "too_close_to_tell": 84}, "mean_difference": 0.0389, "mean_absolute_difference_as_percent_of_the_mean_size": 4.2, "mean_absolute_difference_in_changes_between_members_as_percent_of_their_mean_size": 13.1}}}]}